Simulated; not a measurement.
{"formula": "Ta6S", "space_group": "C2/c", "property": "vacancy", "of": {"defect": "S vacancy", "charge": 0}, "method": {"name": "r²SCAN supercell, relaxed in a fixed cell", "program": "dft", "known_error": "In 25 pure metals the vacancy's energy was 0.3 eV from the measured one on average and up to 1.1 eV off; no alloy or metallic compound was checked, and of magnetic compounds only two oxides, whose O vacancies were 0.3 and 0.9 eV too high."}, "notes": ["It is in a supercell of 84 atoms that repeats every 10.6 Å.", "In the compound the chemical potential of S is at most its element's, and wherever it is lower, the vacancy costs less by as much.", "The values leave out spin–orbit coupling."], "values": {"formation_energy_with_its_atom_put_in_its_element_eV": 3.48, "the_same_with_no_atom_moved_eV": 3.95, "element_as": "orthorhombic S₈ (space group Fddd)", "change_of_net_moment_muB": 0.0}, "structure": {"cell": {"a": 14.2, "b": 5.275, "c": 14.835, "beta": 118.08}, "sites": [["Ta", "8f", 0.0363, 0.1476, 0.1742], ["Ta", "8f", 0.0631, 0.3369, 0.5943], ["Ta", "8f", 0.106, 0.319, 0.8174], ["Ta", "8f", 0.1609, 0.1595, 0.0459], ["Ta", "8f", 0.2111, 0.1478, 0.3969], ["Ta", "8f", 0.2477, 0.4076, 0.2518], ["S", "8f", 0.1089, 0.4138, 0.4565]], "relaxed_in": "r²SCAN", "starting_structure": "a measured one from the Crystallography Open Database"}, "ground_state": {"method": "r²SCAN", "program": "dft", "energy_above_hull_meV_per_atom": 0, "magnetic_order": "none"}, "notes_on_the_results": {"notes": ["Relaxing moves the nearest atoms: 7 Ta by between 0.22 Å inwards and 0.01 Å outwards.", "A learned potential (PET-OMat) gave DFT its first guess, and found no other low minimum by pushing the atoms around this vacancy."]}, "run_times": {"this_property": ["The learned potential PET-OMat, relaxations of a supercell with a vacancy (83 atoms, 1 defect position): 36 s on 16 vCPUs (AMD EPYC).", "r²SCAN relaxation in a fixed cell, 2 runs (12 k-points, 5 steps): 1.8 min (83 atoms) and 1.8 min (84 atoms) on 16 vCPUs (AMD EPYC).", "r²SCAN single point, 5 runs: from 60 s (83 atoms, 12 k-points) to 5.9 min (83 atoms, 96 k-points) on 16 vCPUs (AMD EPYC), summing to 13 min.", "r²SCAN single point (28 atoms, 36 k-points): 25 s on 4 vCPUs (AMD EPYC).", "Together these used 4.7 vCPU-hours.", "Its runs, timed or not, include those on the perfect crystal, but not any shared ones behind its element's energy."]}}